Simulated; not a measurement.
{"material": "Au₂Ga on Si(111)", "family": "metallic compounds on silicon and germanium", "design": {"semiconductor": "Si", "face": "(111)", "contact": "Au2Ga"}, "name": "Au₂Ga on Si(111)", "semiconductor": "Si", "semiconductor_face": "(111)", "contact": "Au2Ga", "contact_structure": "relaxed from COD 1510410", "contact_space_group": "Cmc2_1", "spin": "none, so any magnetic order is left out", "terminating_element": null, "segregated_element": null, "method": "Periodic cells of alternating semiconductor and contact, each with two interfaces and its own orientation of the contact, which takes the strain. The learned potential PET-MAD chose each cell's endings and arrangement. Our DFT code then relaxed all but the semiconductor's middle in r²SCAN (PAW, 480 eV). A barrier joins r²SCAN's Fermi level to the bulk's HSE06 band edges through the electrostatic potential in that middle, with spin–orbit coupling in the valence edge. It and the interface energy are means of the cell's two interfaces. The interface energy is against the bulk semiconductor and the strained contact, whose strain energy is the learned potential's, at the chemical potentials given, and against the pure element for any added atoms. A relaxation has settled once its forces are under 0.12 eV/Å and the next step promises under 0.03 eV, or once they are under 0.35 eV/Å and two steps have gained under 0.03 eV.", "check_against_measurements": {"summary": "This method failed its comparison with measurements on such contacts. Against published barriers of 12 compound contacts on Si and Ge, half of them sputtered nitrides and most with one reading, it was 0.30 eV off (root mean square). The difference between two contacts was 0.36 eV off, which is worse than the 0.26 eV of predicting none, and had the right sign in only 7 of 18 pairs that differ by 0.2 eV or more. Three of the nitrides, including the worst miss, had an amorphous layer at the interface, which the calculation lacks, but it fails without them too. SiGe and interface energies are unchecked. So these values are this method's, and aren't known to be a real contact's.", "properties": {}}, "notes": ["every interface is clean and at 0 K; the search lets the outer 3 to 4 Å of each crystal mix, which for a reactive metal can take up most or all of the contact, as that may be only 11 Å thick", "the search is short and can miss the lowest arrangement, and the barriers have no image lowering or band bending", "the k-mesh is shifted to leave out the zone's centre, so states at a band's very edge aren't sampled; a negative barrier means that the Fermi level lies in the band, and its size is rough", "VASP supplied the band edges' small steps from the k-mesh to the true extrema, and the spin–orbit shift"], "caution": "Some of these results are doubtful; see the notes after them.", "electron_barrier_eV": 0.8, "hole_barrier_eV": 0.31, "hse06_band_gap_eV": 1.12, "interface_energy_J_per_m2": 0.41, "values_are": "means over the cells", "cells_without_a_result": 0, "barrier_standard_error_eV": 0.1, "barrier_standard_error_is": "from the 0.14 eV by which such a contact's cells usually scatter", "chemical_potentials_against_the_elements_eV": {"Si": 0.0, "Au": -0.1, "Ga": -0.21}, "cells": [{"contact_face": "(010)", "contact_strains_percent": [-1.0, -2.0], "area_angstrom2": 89.7, "formula": "Au68Ga35Si112", "electron_barrier_eV": 0.85, "hole_barrier_eV": 0.26, "interface_energy_J_per_m2": 0.36, "rough_electron_barriers_at_the_semiconductors_upper_and_lower_faces_from_the_field_in_its_middle_eV": [0.92, 0.79], "k_mesh": [4, 2, 1], "largest_force_eV_per_angstrom": 0.077, "relaxation_settled": true, "thickest_mixed_layer_angstrom": 0.0, "contact_atoms": 103, "contact_atoms_over_3.6_angstrom_from_the_semiconductors": 85, "structure_from_the_learned_potential": {"lattice_angstrom": [[0.0, 6.662, 0.0], [-13.463, -3.331, 0.0], [0.962, 1.264, 46.163]], "species": ["Au", "Au", "Au", "Au", "Au", "Au", "Au", "Au", "Au", "Ga", "Ga", "Ga", "Au", "Au", "Au", "Au", "Au", "Au", "Au", "Ga", "Si", "Si", "Si", "Si", "Si", "Si", "Si", "Si", "Si", "Si", "Si", "Si", "Si", "Si", "Si", "Si", "Si", "Si", "Si", "Si", "Si", "Si", "Si", "Si", "Si", "Si", "Si", "Si", "Si", "Si", "Si", "Si", "Si", "Si", "Si", "Si", "Si", "Si", "Si", "Si", "Si", "Si", "Si", "Si", "Si", "Si", "Si", "Si", "Si", "Si", "Si", "Si", "Si", "Si", "Si", "Si", "Si", "Si", "Si", "Si", "Si", "Si", "Si", "Si", "Si", "Si", "Si", "Si", "Si", "Si", "Si", "Si", "Si", "Si", "Si", "Si", "Si", "Si", "Si", "Si", "Si", "Si", "Si", "Si", "Si", "Si", "Si", "Si", "Si", "Si", "Si", "Si", "Si", "Si", "Si", "Si", "Si", "Si", "Si", "Si", "Si", "Si", "Si", "Si", "Si", "Si", "Si", "Si", "Si", "Si", "Si", "Si", "Au", "Au", "Au", "Ga", "Ga", "Au", "Au", "Au", "Ga", "Au", "Au", "Au", "Ga", "Ga", "Ga", "Au", "Ga", "Au", "Au", "Au", "Au", "Au", "Au", "Au", "Au", "Au", "Au", "Ga", "Ga", "Ga", "Ga", "Ga", "Ga", "Ga", "Ga", "Au", "Au", "Au", "Au", "Au", "Au", "Au", "Au", "Au", "Au", "Au", "Au", "Ga", "Ga", "Ga", "Ga", "Au", "Au", "Au", "Au", "Au", "Au", "Au", "Au", "Ga", "Ga", "Ga", "Ga", "Au", "Au", "Au", "Au", "Au", "Au", "Au", "Au", "Au", "Au", "Au", "Au", "Ga", "Ga", "Ga", "Ga", "Ga", "Ga", "Ga", "Ga"], "cartesian_positions_angstrom": [[-1.758, 4.927, -16.473], [-8.591, -1.544, -16.347], [-8.56, 1.614, -16.392], [-1.696, 1.808, -16.372], [-12.756, 0.077, -16.246], [-6.211, -0.012, -16.258], [-12.878, 3.328, -16.171], [-6.041, 3.31, -16.08], [-3.555, 0.032, -15.086], [-9.642, 3.336, -14.614], [-2.056, 3.403, -14.266], [-11.429, 0.082, -14.0], [-0.035, 1.797, -13.86], [-4.375, 2.526, -13.798], [-7.65, 1.898, -13.811], [-1.31, 5.798, -13.79], [-9.122, -0.91, -13.732], [-11.906, 2.59, -13.725], [-6.456, 4.535, -13.623], [-5.688, 0.249, -13.664], [-3.852, 2.253, -11.459], [-1.857, 5.568, -11.472], [-13.442, -1.149, -11.482], [-7.684, 2.191, -11.423], [-9.57, -1.078, -11.387], [-5.825, -1.124, -11.399], [-11.536, 2.229, -11.394], [-3.826, -0.006, -10.707], [-1.893, 3.334, -10.669], [-9.595, 3.337, -10.642], [-11.538, -0.008, -10.63], [-5.772, 3.31, -10.59], [-13.444, 3.336, -10.562], [-7.686, 0.016, -10.52], [-3.836, -0.005, -8.307], [-1.916, 3.33, -8.286], [-9.61, 3.334, -8.266], [-11.539, 0.0, -8.258], [-5.762, 3.33, -8.232], [-13.456, 3.336, -8.216], [-7.685, 0.002, -8.187], [-3.833, 4.444, -7.474], [-1.927, 1.114, -7.47], [-0.0, 4.437, -7.463], [-9.619, 1.117, -7.458], [-5.746, 1.107, -7.457], [-11.528, -2.218, -7.458], [-7.69, 4.433, -7.451], [-7.693, 4.442, -5.104], [-3.846, 4.442, -5.104], [-5.77, 1.11, -5.104], [0.0, 4.442, -5.104], [-1.923, 1.11, -5.104], [-9.616, 1.11, -5.104], [-11.539, -2.221, -5.104], [-5.77, -1.11, -4.318], [-1.923, 5.552, -4.318], [-3.846, 2.221, -4.318], [-11.539, 2.221, -4.318], [0.0, 2.221, -4.318], [-7.693, 2.221, -4.318], [-9.616, -1.11, -4.318], [-5.77, -1.11, -1.963], [-1.923, 5.552, -1.963], [-3.846, 2.221, -1.963], [-11.539, 2.221, -1.963], [0.0, 2.221, -1.963], [-7.693, 2.221, -1.963], [-9.616, -1.11, -1.963], [-3.846, 0.0, -1.178], [0.0, 6.662, -1.178], [-1.923, 3.331, -1.178], [-9.616, 3.331, -1.178], [-11.539, 0.0, -1.178], [-5.77, 3.331, -1.178], [-7.693, 0.0, -1.178], [-3.846, 0.0, 1.178], [0.0, 6.662, 1.178], [-1.923, 3.331, 1.178], [-9.616, 3.331, 1.178], [-11.539, 0.0, 1.178], [-5.77, 3.331, 1.178], [-7.693, 0.0, 1.178], [-1.923, 1.11, 1.963], [-11.539, -2.221, 1.963], [0.0, 4.442, 1.963], [-7.693, 4.442, 1.963], [-9.616, 1.11, 1.963], [-3.846, 4.442, 1.963], [-5.77, 1.11, 1.963], [-1.923, 1.11, 4.318], [-11.539, -2.221, 4.318], [0.0, 4.442, 4.318], [-7.693, 4.442, 4.318], [-9.616, 1.11, 4.318], [-3.846, 4.442, 4.318], [-5.77, 1.11, 4.318], [0.0, 2.221, 5.104], [-9.616, -1.11, 5.104], [-11.539, 2.221, 5.104], [-5.77, -1.11, 5.104], [-7.693, 2.221, 5.104], [-1.923, 5.552, 5.104], [-3.846, 2.221, 5.104], [-5.78, -1.111, 7.455], [-3.84, 2.217, 7.46], [-1.936, 5.545, 7.465], [-11.535, 2.225, 7.461], [-0.018, 2.231, 7.463], [-9.609, -1.117, 7.468], [-7.706, 2.207, 7.47], [-5.773, 3.324, 8.205], [-0.008, 0.002, 8.226], [-11.541, -0.004, 8.218], [-3.861, -0.006, 8.245], [-9.618, 3.331, 8.291], [-7.69, -0.01, 8.296], [-1.936, 3.336, 8.302], [-5.75, 3.318, 10.543], [-13.447, 3.334, 10.58], [-11.528, -0.003, 10.568], [-3.872, -0.018, 10.609], [-9.619, 3.312, 10.677], [-7.668, -0.001, 10.688], [-1.948, 3.354, 10.697], [-1.938, 1.085, 11.372], [-7.652, 4.399, 11.402], [-13.435, 1.118, 11.4], [-11.546, -2.202, 11.431], [-5.747, 1.15, 11.463], [-9.623, 1.081, 11.433], [-3.908, 4.452, 11.488], [-2.745, 1.07, 13.664], [-5.688, 1.656, 13.816], [-13.137, 0.914, 13.759], [-7.136, 4.138, 13.783], [-0.455, 0.029, 13.83], [-4.462, 4.514, 13.837], [-10.028, 0.724, 13.782], [-11.789, -1.892, 13.795], [-7.912, 1.412, 15.121], [-9.142, -1.589, 15.233], [-1.939, 4.933, 15.318], [-0.444, 2.23, 15.631], [-3.313, 2.727, 15.546], [-10.398, 2.874, 15.114], [-3.958, -0.074, 15.613], [-6.451, -0.695, 15.558], [-11.506, -0.005, 15.803], [-5.862, 3.226, 16.205], [-12.741, 2.924, 16.227], [-8.436, 0.048, 17.57], [-1.89, 3.328, 17.76], [-8.604, 3.072, 17.266], [-1.774, 0.03, 17.615], [-10.971, 1.454, 17.861], [-4.263, 5.112, 17.81], [-10.854, -1.685, 17.722], [-4.194, 1.511, 17.805], [-0.014, 4.984, 18.509], [-6.787, 4.884, 18.299], [0.104, 1.666, 18.314], [-6.662, 1.699, 18.399], [-10.032, -0.026, 19.821], [-3.336, 3.344, 19.883], [-10.006, 3.245, 19.634], [-3.303, -0.021, 19.842], [-0.746, 3.224, 20.406], [-7.549, 3.32, 20.285], [-0.811, 0.074, 20.424], [-7.535, -0.006, 20.364], [-11.88, 1.681, 20.644], [-5.206, 4.984, 20.577], [-11.837, -1.771, 20.519], [-5.159, 1.633, 20.602], [-9.324, 1.9, 22.021], [-2.6, 5.11, 21.951], [-9.337, -1.585, 21.935], [-2.658, 1.917, 22.086], [-0.055, 5.503, 22.672], [-6.858, 5.604, 22.681], [-0.096, 2.247, 22.746], [-6.786, 2.224, 22.666], [-11.433, 0.376, 23.115], [-4.837, 3.873, 23.182], [-11.555, 3.814, 23.13], [-4.777, 0.414, 23.159], [-8.169, 4.125, 24.37], [-1.478, 0.698, 24.342], [-8.131, 0.796, 24.384], [-1.426, 4.183, 24.41], [-10.178, 2.377, 24.816], [-3.499, 5.665, 24.922], [-10.159, -0.966, 24.9], [-3.432, 2.383, 24.843], [-12.689, 2.871, 25.565], [-5.986, 6.122, 25.604], [-12.724, -0.579, 25.5], [-5.972, 2.802, 25.546], [-8.501, 3.011, 26.963], [-1.818, 6.3, 26.96], [-8.516, -0.368, 26.977], [-1.774, 2.983, 26.966], [-10.907, 4.669, 27.209], [-4.136, 1.326, 27.176], [-10.866, 1.29, 27.11], [-4.205, 4.596, 27.237], [0.038, 7.972, 27.768], [-6.671, 1.306, 27.689], [0.092, 4.643, 27.675], [-6.691, 4.674, 27.907], [-10.044, 3.011, 29.131], [-3.345, 6.258, 29.172], [-10.08, -0.39, 29.182], [-3.272, 2.989, 29.167]]}, "structure_relaxed_in_r2scan": {"lattice_angstrom": [[0.0, 6.662, 0.0], [-13.463, -3.331, 0.0], [1.221, 1.088, 45.962]], "species": ["Au", "Au", "Au", "Au", "Au", "Au", "Au", "Au", "Au", "Ga", "Ga", "Ga", "Au", "Au", "Au", "Au", "Au", "Au", "Au", "Ga", "Si", "Si", "Si", "Si", "Si", "Si", "Si", "Si", "Si", "Si", "Si", "Si", "Si", "Si", "Si", "Si", "Si", "Si", "Si", "Si", "Si", "Si", "Si", "Si", "Si", "Si", "Si", "Si", "Si", "Si", "Si", "Si", "Si", "Si", "Si", "Si", "Si", "Si", "Si", "Si", "Si", "Si", "Si", "Si", "Si", "Si", "Si", "Si", "Si", "Si", "Si", "Si", "Si", "Si", "Si", "Si", "Si", "Si", "Si", "Si", "Si", "Si", "Si", "Si", "Si", "Si", "Si", "Si", "Si", "Si", "Si", "Si", "Si", "Si", "Si", "Si", "Si", "Si", "Si", "Si", "Si", "Si", "Si", "Si", "Si", "Si", "Si", "Si", "Si", "Si", "Si", "Si", "Si", "Si", "Si", "Si", "Si", "Si", "Si", "Si", "Si", "Si", "Si", "Si", "Si", "Si", "Si", "Si", "Si", "Si", "Si", "Si", "Au", "Au", "Au", "Ga", "Ga", "Au", "Au", "Au", "Ga", "Au", "Au", "Au", "Ga", "Ga", "Ga", "Au", "Ga", "Au", "Au", "Au", "Au", "Au", "Au", "Au", "Au", "Au", "Au", "Ga", "Ga", "Ga", "Ga", "Ga", "Ga", "Ga", "Ga", "Au", "Au", "Au", "Au", "Au", "Au", "Au", "Au", "Au", "Au", "Au", "Au", "Ga", "Ga", "Ga", "Ga", "Au", "Au", "Au", "Au", "Au", "Au", "Au", "Au", "Ga", "Ga", "Ga", "Ga", "Au", "Au", "Au", "Au", "Au", "Au", "Au", "Au", "Au", "Au", "Au", "Au", "Ga", "Ga", "Ga", "Ga", "Ga", "Ga", "Ga", "Ga"], "cartesian_positions_angstrom": [[-1.99, 4.897, -16.416], [-8.812, -1.458, -16.358], [-8.846, 1.629, -16.325], [-1.928, 1.939, -16.276], [-12.985, 0.135, -16.177], [-6.475, 0.145, -16.13], [-13.162, 3.387, -16.032], [-6.32, 3.408, -15.994], [-3.672, 0.019, -15.066], [-9.636, 3.471, -14.48], [-1.985, 3.485, -14.025], [-11.494, 0.181, -13.982], [-0.035, 1.818, -13.81], [-4.287, 2.44, -13.818], [-7.664, 1.936, -13.826], [-1.355, 5.904, -13.742], [-9.13, -0.768, -13.725], [-11.929, 2.689, -13.671], [-6.275, 4.464, -13.467], [-5.797, 0.24, -13.574], [-3.861, 2.26, -11.443], [-1.864, 5.566, -11.424], [-13.463, -1.141, -11.429], [-7.696, 2.185, -11.425], [-9.576, -1.07, -11.381], [-5.806, -1.111, -11.3], [-11.526, 2.237, -11.349], [-3.819, 0.009, -10.681], [-1.91, 3.336, -10.642], [-9.586, 3.344, -10.64], [-11.541, -0.01, -10.625], [-5.789, 3.302, -10.579], [-13.447, 3.334, -10.541], [-7.697, 0.023, -10.505], [-3.827, -0.002, -8.286], [-1.917, 3.35, -8.27], [-9.602, 3.341, -8.268], [-11.538, -0.001, -8.254], [-5.778, 3.327, -8.221], [-13.458, 3.344, -8.2], [-7.686, 0.02, -8.176], [-3.847, 4.441, -7.473], [-1.927, 1.131, -7.466], [0.009, 4.442, -7.461], [-9.627, 1.125, -7.457], [-5.739, 1.106, -7.454], [-11.522, -2.222, -7.459], [-7.694, 4.447, -7.452], [-7.693, 4.442, -5.104], [-3.846, 4.442, -5.104], [-5.77, 1.11, -5.104], [0.0, 4.442, -5.104], [-1.923, 1.11, -5.104], [-9.616, 1.11, -5.104], [-11.539, -2.221, -5.104], [-5.77, -1.11, -4.318], [-1.923, 5.552, -4.318], [-3.846, 2.221, -4.318], [-11.539, 2.221, -4.318], [0.0, 2.221, -4.318], [-7.693, 2.221, -4.318], [-9.616, -1.11, -4.318], [-5.77, -1.11, -1.963], [-1.923, 5.552, -1.963], [-3.846, 2.221, -1.963], [-11.539, 2.221, -1.963], [0.0, 2.221, -1.963], [-7.693, 2.221, -1.963], [-9.616, -1.11, -1.963], [-3.846, 0.0, -1.178], [0.0, 6.662, -1.178], [-1.923, 3.331, -1.178], [-9.616, 3.331, -1.178], [-11.539, 0.0, -1.178], [-5.77, 3.331, -1.178], [-7.693, 0.0, -1.178], [-3.846, 0.0, 1.178], [0.0, 6.662, 1.178], [-1.923, 3.331, 1.178], [-9.616, 3.331, 1.178], [-11.539, 0.0, 1.178], [-5.77, 3.331, 1.178], [-7.693, 0.0, 1.178], [-1.923, 1.11, 1.963], [-11.539, -2.221, 1.963], [0.0, 4.442, 1.963], [-7.693, 4.442, 1.963], [-9.616, 1.11, 1.963], [-3.846, 4.442, 1.963], [-5.77, 1.11, 1.963], [-1.923, 1.11, 4.318], [-11.539, -2.221, 4.318], [0.0, 4.442, 4.318], [-7.693, 4.442, 4.318], [-9.616, 1.11, 4.318], [-3.846, 4.442, 4.318], [-5.77, 1.11, 4.318], [0.0, 2.221, 5.104], [-9.616, -1.11, 5.104], [-11.539, 2.221, 5.104], [-5.77, -1.11, 5.104], [-7.693, 2.221, 5.104], [-1.923, 5.552, 5.104], [-3.846, 2.221, 5.104], [-5.773, -1.094, 7.454], [-3.829, 2.224, 7.459], [-1.926, 5.552, 7.463], [-11.529, 2.232, 7.46], [-0.016, 2.244, 7.459], [-9.596, -1.113, 7.469], [-7.69, 2.222, 7.468], [-5.757, 3.339, 8.193], [-0.0, 0.014, 8.205], [-11.533, -0.001, 8.206], [-3.846, 0.002, 8.243], [-9.606, 3.333, 8.282], [-7.685, 0.004, 8.292], [-1.93, 3.345, 8.312], [-5.74, 3.327, 10.519], [-13.433, 3.354, 10.543], [-11.511, 0.01, 10.55], [-3.851, -0.001, 10.604], [-9.599, 3.322, 10.668], [-7.65, 0.02, 10.688], [-1.934, 3.371, 10.721], [-1.907, 1.095, 11.361], [-7.636, 4.416, 11.368], [-13.411, 1.147, 11.354], [-11.531, -2.2, 11.368], [-5.728, 1.163, 11.426], [-9.609, 1.092, 11.408], [-3.904, 4.466, 11.449], [-2.617, 0.906, 13.686], [-5.677, 1.689, 13.762], [-13.08, 0.939, 13.715], [-7.005, 4.149, 13.727], [-0.247, 0.056, 13.683], [-4.419, 4.668, 13.788], [-9.978, 0.774, 13.765], [-11.6, -1.865, 13.737], [-7.883, 1.394, 15.146], [-9.119, -1.608, 15.197], [-1.909, 4.968, 15.241], [-0.364, 2.237, 15.496], [-3.396, 2.756, 15.364], [-10.399, 2.83, 15.284], [-3.958, -0.054, 15.653], [-6.445, -0.703, 15.595], [-11.458, -0.037, 15.768], [-5.936, 3.216, 16.139], [-12.837, 2.966, 16.18], [-8.501, 0.054, 17.547], [-1.895, 3.325, 17.542], [-8.598, 3.182, 17.336], [-1.87, -0.03, 17.613], [-10.944, 1.549, 17.758], [-4.316, 5.089, 17.799], [-10.92, -1.652, 17.731], [-4.21, 1.578, 17.741], [0.013, 4.942, 18.391], [-6.816, 4.89, 18.314], [0.038, 1.61, 18.26], [-6.691, 1.702, 18.361], [-10.094, -0.01, 19.781], [-3.384, 3.357, 19.707], [-10.058, 3.274, 19.649], [-3.367, -0.026, 19.852], [-0.785, 3.241, 20.228], [-7.583, 3.308, 20.31], [-0.835, -0.024, 20.359], [-7.56, -0.011, 20.332], [-11.923, 1.679, 20.595], [-5.247, 4.97, 20.58], [-11.917, -1.76, 20.506], [-5.212, 1.67, 20.538], [-9.342, 1.815, 21.931], [-2.583, 4.957, 21.855], [-9.37, -1.605, 21.866], [-2.644, 1.845, 21.846], [-0.061, 5.544, 22.675], [-6.887, 5.639, 22.706], [-0.151, 2.307, 22.619], [-6.767, 2.193, 22.655], [-11.49, 0.43, 23.1], [-4.854, 3.895, 23.17], [-11.625, 3.953, 23.161], [-4.723, 0.442, 23.07], [-8.23, 3.935, 24.2], [-1.524, 0.661, 24.176], [-8.186, 0.736, 24.308], [-1.456, 4.003, 24.29], [-10.291, 2.275, 24.676], [-3.473, 5.582, 24.782], [-10.186, -1.074, 24.781], [-3.526, 2.266, 24.743], [-12.76, 2.869, 25.496], [-5.957, 6.148, 25.477], [-12.715, -0.532, 25.52], [-5.984, 2.944, 25.564], [-8.535, 2.96, 26.864], [-1.84, 6.282, 26.841], [-8.532, -0.522, 26.832], [-1.812, 2.874, 26.88], [-10.937, 4.634, 27.135], [-4.17, 1.339, 27.157], [-10.835, 1.305, 27.023], [-4.16, 4.642, 27.142], [0.025, 7.89, 27.714], [-6.707, 1.196, 27.484], [0.09, 4.54, 27.497], [-6.655, 4.556, 27.764], [-10.062, 2.942, 29.036], [-3.35, 6.181, 29.088], [-10.067, -0.516, 29.103], [-3.247, 2.973, 29.132]]}}, {"contact_face": "(001)", "contact_strains_percent": [0.8, -1.3], "area_angstrom2": 89.7, "formula": "Au54Ga30Si112", "electron_barrier_eV": 0.75, "hole_barrier_eV": 0.36, "interface_energy_J_per_m2": 0.46, "rough_electron_barriers_at_the_semiconductors_upper_and_lower_faces_from_the_field_in_its_middle_eV": [0.69, 0.82], "k_mesh": [4, 4, 1], "largest_force_eV_per_angstrom": 0.051, "relaxation_settled": true, "thickest_mixed_layer_angstrom": 0.0, "contact_atoms": 84, "contact_atoms_over_3.6_angstrom_from_the_semiconductors": 69, "structure_from_the_learned_potential": {"lattice_angstrom": [[-1.923, 9.993, 0.0], [-7.693, -6.662, 0.0], [-2.641, 1.599, 42.577]], "species": ["Au", "Au", "Au", "Ga", "Ga", "Ga", "Ga", "Ga", "Ga", "Au", "Au", "Au", "Au", "Au", "Au", "Au", "Si", "Si", "Si", "Si", "Si", "Si", "Si", "Si", "Si", "Si", "Si", "Si", "Si", "Si", "Si", "Si", "Si", "Si", "Si", "Si", "Si", "Si", "Si", "Si", "Si", "Si", "Si", "Si", "Si", "Si", "Si", "Si", "Si", "Si", "Si", "Si", "Si", "Si", "Si", "Si", "Si", "Si", "Si", "Si", "Si", "Si", "Si", "Si", "Si", "Si", "Si", "Si", "Si", "Si", "Si", "Si", "Si", "Si", "Si", "Si", "Si", "Si", "Si", "Si", "Si", "Si", "Si", "Si", "Si", "Si", "Si", "Si", "Si", "Si", "Si", "Si", "Si", "Si", "Si", "Si", "Si", "Si", "Si", "Si", "Si", "Si", "Si", "Si", "Si", "Si", "Si", "Si", "Si", "Si", "Si", "Si", "Si", "Si", "Si", "Si", "Si", "Si", "Si", "Si", "Si", "Si", "Si", "Si", "Si", "Si", "Si", "Si", "Ga", "Ga", "Ga", "Au", "Ga", "Ga", "Au", "Ga", "Au", "Au", "Au", "Au", "Au", "Au", "Au", "Au", "Au", "Ga", "Ga", "Ga", "Ga", "Ga", "Ga", "Au", "Au", "Au", "Au", "Au", "Au", "Au", "Au", "Au", "Au", "Au", "Au", "Ga", "Ga", "Ga", "Ga", "Ga", "Ga", "Au", "Au", "Au", "Au", "Au", "Au", "Au", "Au", "Au", "Au", "Au", "Au", "Ga", "Ga", "Ga", "Ga", "Ga", "Ga", "Au", "Au", "Au", "Au", "Au", "Au", "Au", "Au", "Au"], "cartesian_positions_angstrom": [[-8.664, 0.789, -16.035], [-7.81, -2.269, -16.012], [-8.824, 3.805, -15.778], [-5.732, -3.783, -15.299], [-6.133, 0.177, -15.095], [-6.436, 3.638, -14.826], [-2.546, 3.77, -14.864], [-3.482, 7.174, -14.779], [-2.381, 0.786, -14.534], [-5.554, 5.906, -13.848], [-4.426, 2.197, -13.918], [-7.992, -4.355, -13.861], [-1.549, 5.82, -13.74], [-6.366, -1.85, -13.619], [-0.727, -0.75, -13.519], [-7.632, 1.7, -13.644], [-3.901, 2.216, -11.537], [-5.744, 5.566, -11.471], [-1.844, -1.102, -11.394], [-5.781, -1.144, -11.401], [-7.703, -4.434, -11.465], [-1.897, 5.555, -11.386], [-7.682, 2.22, -11.323], [-3.832, -0.001, -10.722], [-1.956, 3.306, -10.678], [-3.831, 6.661, -10.626], [-5.76, -3.358, -10.621], [-5.749, 3.356, -10.623], [-7.673, -0.009, -10.548], [-9.59, 3.371, -10.553], [-3.839, -0.009, -8.316], [-1.932, 3.322, -8.292], [-3.837, 6.668, -8.254], [-5.766, -3.346, -8.254], [-5.755, 3.338, -8.256], [-7.681, -0.004, -8.205], [-9.608, 3.349, -8.206], [-3.846, -2.221, -7.474], [-5.746, 1.112, -7.468], [-7.696, -2.238, -7.466], [-1.936, 1.111, -7.468], [-3.834, 4.444, -7.464], [-1.917, 7.778, -7.453], [-7.673, 4.441, -7.446], [-7.693, -2.221, -5.104], [-1.923, 7.773, -5.104], [-5.77, 1.11, -5.104], [-7.693, 4.442, -5.104], [-1.923, 1.11, -5.104], [-3.846, 4.442, -5.104], [-3.846, -2.221, -5.104], [-5.77, -1.11, -4.318], [-7.693, 2.221, -4.318], [-3.846, 2.221, -4.318], [-5.77, 5.552, -4.318], [-7.693, -4.442, -4.318], [-1.923, 5.552, -4.318], [-1.923, -1.11, -4.318], [-5.77, -1.11, -1.963], [-7.693, 2.221, -1.963], [-3.846, 2.221, -1.963], [-5.77, 5.552, -1.963], [-7.693, -4.442, -1.963], [-1.923, 5.552, -1.963], [-1.923, -1.11, -1.963], [-3.846, 0.0, -1.178], [-5.77, 3.331, -1.178], [-1.923, 3.331, -1.178], [-3.846, 6.662, -1.178], [-5.77, -3.331, -1.178], [-7.693, 0.0, -1.178], [-1.923, 9.993, -1.178], [-3.846, 0.0, 1.178], [-5.77, 3.331, 1.178], [-1.923, 3.331, 1.178], [-3.846, 6.662, 1.178], [-5.77, -3.331, 1.178], [-7.693, 0.0, 1.178], [-1.923, 9.993, 1.178], [-1.923, 1.11, 1.963], [-3.846, 4.442, 1.963], [-7.693, -2.221, 1.963], [-1.923, 7.773, 1.963], [-3.846, -2.221, 1.963], [-5.77, 1.11, 1.963], [-7.693, 4.442, 1.963], [-1.923, 1.11, 4.318], [-3.846, 4.442, 4.318], [-7.693, -2.221, 4.318], [-1.923, 7.773, 4.318], [-3.846, -2.221, 4.318], [-5.77, 1.11, 4.318], [-7.693, 4.442, 4.318], [-7.693, -4.442, 5.104], [-1.923, 5.552, 5.104], [-5.77, -1.11, 5.104], [-7.693, 2.221, 5.104], [-1.923, -1.11, 5.104], [-3.846, 2.221, 5.104], [-5.77, 5.552, 5.104], [-7.698, -4.451, 7.45], [-1.931, 5.552, 7.45], [-5.772, -1.106, 7.456], [-3.88, 2.213, 7.469], [-5.776, 5.54, 7.469], [-7.682, 2.235, 7.475], [-1.913, -1.112, 7.461], [-1.945, 3.32, 8.193], [-5.78, -3.331, 8.22], [-7.702, 0.004, 8.235], [-3.839, -0.016, 8.251], [-9.61, 3.333, 8.266], [-3.852, 6.66, 8.237], [-5.774, 3.34, 8.346], [-1.956, 3.32, 10.528], [-5.79, -3.347, 10.569], [-7.722, 0.008, 10.592], [-3.842, -0.027, 10.618], [-7.677, -6.643, 10.638], [-3.838, 6.649, 10.595], [-5.787, 3.348, 10.769], [-7.735, -2.235, 11.298], [-1.935, 7.79, 11.405], [-1.925, 1.126, 11.364], [-5.777, 1.052, 11.401], [-3.859, -2.276, 11.369], [-3.792, 4.462, 11.471], [-7.742, 4.504, 11.535], [-8.287, -2.296, 13.626], [-1.773, 7.901, 13.825], [-1.907, 1.245, 13.766], [-3.208, 5.005, 13.732], [-5.619, 0.627, 13.767], [-4.026, -2.614, 13.759], [-5.991, -4.817, 13.841], [-5.564, 4.311, 14.457], [-7.257, 2.286, 14.707], [-3.503, -0.414, 14.96], [-6.17, -1.603, 14.949], [-0.291, -0.038, 15.344], [-3.769, 7.32, 15.462], [-1.224, 6.0, 15.563], [-1.05, 2.811, 15.592], [-6.39, 6.237, 16.059], [-3.99, 2.337, 14.947], [-7.873, 3.161, 17.117], [-6.71, -3.451, 17.156], [-6.963, -0.21, 17.198], [-2.113, -0.702, 17.272], [-3.001, 2.554, 17.457], [-3.426, 5.496, 17.313], [-1.092, 4.459, 18.164], [-1.54, 7.737, 17.96], [-0.325, 1.092, 18.053], [-5.323, 3.735, 17.166], [-3.335, -2.743, 18.396], [-4.425, 0.374, 17.63], [-5.981, -1.763, 19.082], [-6.5, 1.738, 18.952], [-7.18, 5.128, 18.925], [-1.625, -0.904, 19.835], [-2.194, 2.277, 19.854], [-2.909, 6.001, 19.832], [-8.056, -2.033, 20.649], [-8.606, 1.281, 20.454], [-7.328, -5.392, 20.519], [-4.069, -1.341, 20.756], [-4.647, 2.028, 20.674], [-5.275, 5.29, 20.657], [-7.011, 3.309, 21.328], [-5.672, -3.462, 21.546], [-6.354, 0.03, 21.453], [-3.302, 3.976, 21.888], [-4.113, 7.29, 22.139], [-2.826, 0.631, 22.098], [-2.002, 9.415, 22.303], [-0.688, 2.736, 22.396], [-1.347, 6.254, 22.399], [-4.66, -1.377, 23.415], [-5.172, 2.001, 23.39], [-5.708, 5.033, 23.345], [-7.55, 3.178, 23.913], [-6.282, -3.511, 24.086], [-6.93, -0.03, 24.072], [-2.051, -0.91, 24.065], [-2.554, 2.279, 24.21], [-3.264, 5.647, 24.079], [-0.89, 4.466, 24.698], [-1.444, 7.92, 24.834], [-0.112, 1.006, 24.824], [-4.314, 3.624, 25.711], [-3.376, -2.948, 25.453], [-4.084, 0.555, 25.772], [-6.068, -1.599, 26.026], [-6.624, 1.758, 26.14], [-7.149, 4.962, 25.964]]}, "structure_relaxed_in_r2scan": {"lattice_angstrom": [[-1.923, 9.993, 0.0], [-7.693, -6.662, 0.0], [-2.604, 1.54, 42.54]], "species": ["Au", "Au", "Au", "Ga", "Ga", "Ga", "Ga", "Ga", "Ga", "Au", "Au", "Au", "Au", "Au", "Au", "Au", "Si", "Si", "Si", "Si", "Si", "Si", "Si", "Si", "Si", "Si", "Si", "Si", "Si", "Si", "Si", "Si", "Si", "Si", "Si", "Si", "Si", "Si", "Si", "Si", "Si", "Si", "Si", "Si", "Si", "Si", "Si", "Si", "Si", "Si", "Si", "Si", "Si", "Si", "Si", "Si", "Si", "Si", "Si", "Si", "Si", "Si", "Si", "Si", "Si", "Si", "Si", "Si", "Si", "Si", "Si", "Si", "Si", "Si", "Si", "Si", "Si", "Si", "Si", "Si", "Si", "Si", "Si", "Si", "Si", "Si", "Si", "Si", "Si", "Si", "Si", "Si", "Si", "Si", "Si", "Si", "Si", "Si", "Si", "Si", "Si", "Si", "Si", "Si", "Si", "Si", "Si", "Si", "Si", "Si", "Si", "Si", "Si", "Si", "Si", "Si", "Si", "Si", "Si", "Si", "Si", "Si", "Si", "Si", "Si", "Si", "Si", "Si", "Ga", "Ga", "Ga", "Au", "Ga", "Ga", "Au", "Ga", "Au", "Au", "Au", "Au", "Au", "Au", "Au", "Au", "Au", "Ga", "Ga", "Ga", "Ga", "Ga", "Ga", "Au", "Au", "Au", "Au", "Au", "Au", "Au", "Au", "Au", "Au", "Au", "Au", "Ga", "Ga", "Ga", "Ga", "Ga", "Ga", "Au", "Au", "Au", "Au", "Au", "Au", "Au", "Au", "Au", "Au", "Au", "Au", "Ga", "Ga", "Ga", "Ga", "Ga", "Ga", "Au", "Au", "Au", "Au", "Au", "Au", "Au", "Au", "Au"], "cartesian_positions_angstrom": [[-8.564, 0.767, -15.979], [-7.818, -2.323, -15.97], [-8.869, 3.748, -15.741], [-5.758, -3.857, -15.309], [-6.101, 0.148, -14.979], [-6.432, 3.662, -14.79], [-2.611, 3.782, -14.793], [-3.522, 7.163, -14.764], [-2.356, 0.78, -14.509], [-5.593, 5.929, -13.82], [-4.438, 2.161, -13.904], [-7.997, -4.365, -13.824], [-1.55, 5.828, -13.736], [-6.386, -1.932, -13.57], [-0.723, -0.793, -13.494], [-7.611, 1.733, -13.581], [-3.9, 2.217, -11.52], [-5.751, 5.572, -11.45], [-1.848, -1.106, -11.366], [-5.791, -1.121, -11.391], [-7.705, -4.425, -11.428], [-1.887, 5.555, -11.382], [-7.696, 2.256, -11.27], [-3.835, 0.002, -10.73], [-1.959, 3.314, -10.68], [-3.826, 6.654, -10.633], [-5.76, -3.339, -10.621], [-5.748, 3.362, -10.618], [-7.678, 0.01, -10.544], [-9.605, 3.384, -10.534], [-3.837, -0.005, -8.318], [-1.941, 3.326, -8.291], [-3.84, 6.67, -8.26], [-5.768, -3.337, -8.249], [-5.756, 3.343, -8.252], [-7.683, 0.0, -8.201], [-9.611, 3.354, -8.189], [-3.844, -2.214, -7.48], [-5.747, 1.114, -7.474], [-7.702, -2.236, -7.47], [-1.939, 1.117, -7.467], [-3.838, 4.45, -7.466], [-1.921, 7.779, -7.455], [-7.674, 4.447, -7.451], [-7.693, -2.221, -5.104], [-1.923, 7.773, -5.104], [-5.77, 1.11, -5.104], [-7.693, 4.442, -5.104], [-1.923, 1.11, -5.104], [-3.846, 4.442, -5.104], [-3.846, -2.221, -5.104], [-5.77, -1.11, -4.318], [-7.693, 2.221, -4.318], [-3.846, 2.221, -4.318], [-5.77, 5.552, -4.318], [-7.693, -4.442, -4.318], [-1.923, 5.552, -4.318], [-1.923, -1.11, -4.318], [-5.77, -1.11, -1.963], [-7.693, 2.221, -1.963], [-3.846, 2.221, -1.963], [-5.77, 5.552, -1.963], [-7.693, -4.442, -1.963], [-1.923, 5.552, -1.963], [-1.923, -1.11, -1.963], [-3.846, 0.0, -1.178], [-5.77, 3.331, -1.178], [-1.923, 3.331, -1.178], [-3.846, 6.662, -1.178], [-5.77, -3.331, -1.178], [-7.693, 0.0, -1.178], [-1.923, 9.993, -1.178], [-3.846, 0.0, 1.178], [-5.77, 3.331, 1.178], [-1.923, 3.331, 1.178], [-3.846, 6.662, 1.178], [-5.77, -3.331, 1.178], [-7.693, 0.0, 1.178], [-1.923, 9.993, 1.178], [-1.923, 1.11, 1.963], [-3.846, 4.442, 1.963], [-7.693, -2.221, 1.963], [-1.923, 7.773, 1.963], [-3.846, -2.221, 1.963], [-5.77, 1.11, 1.963], [-7.693, 4.442, 1.963], [-1.923, 1.11, 4.318], [-3.846, 4.442, 4.318], [-7.693, -2.221, 4.318], [-1.923, 7.773, 4.318], [-3.846, -2.221, 4.318], [-5.77, 1.11, 4.318], [-7.693, 4.442, 4.318], [-7.693, -4.442, 5.104], [-1.923, 5.552, 5.104], [-5.77, -1.11, 5.104], [-7.693, 2.221, 5.104], [-1.923, -1.11, 5.104], [-3.846, 2.221, 5.104], [-5.77, 5.552, 5.104], [-7.703, -4.44, 7.451], [-1.932, 5.56, 7.45], [-5.774, -1.102, 7.459], [-3.88, 2.22, 7.47], [-5.774, 5.545, 7.472], [-7.681, 2.243, 7.474], [-1.914, -1.101, 7.463], [-1.949, 3.329, 8.195], [-5.781, -3.326, 8.219], [-7.704, 0.015, 8.229], [-3.842, -0.007, 8.248], [-9.606, 3.344, 8.26], [-3.851, 6.672, 8.237], [-5.773, 3.345, 8.346], [-1.956, 3.334, 10.531], [-5.791, -3.336, 10.567], [-7.725, 0.015, 10.582], [-3.842, -0.016, 10.613], [-7.676, -6.627, 10.629], [-3.842, 6.663, 10.597], [-5.785, 3.359, 10.763], [-7.729, -2.221, 11.287], [-1.933, 7.81, 11.388], [-1.927, 1.136, 11.349], [-5.78, 1.063, 11.372], [-3.865, -2.256, 11.35], [-3.802, 4.474, 11.449], [-7.734, 4.511, 11.518], [-8.269, -2.31, 13.616], [-1.769, 7.91, 13.806], [-1.834, 1.24, 13.744], [-3.2, 5.068, 13.707], [-5.623, 0.643, 13.75], [-3.996, -2.57, 13.745], [-6.018, -4.845, 13.837], [-5.558, 4.397, 14.436], [-7.238, 2.32, 14.717], [-3.499, -0.343, 14.974], [-6.167, -1.561, 14.944], [-0.265, -0.034, 15.358], [-3.769, 7.35, 15.444], [-1.216, 6.011, 15.537], [-1.064, 2.816, 15.592], [-6.366, 6.302, 16.047], [-4.011, 2.38, 14.867], [-7.884, 3.147, 17.155], [-6.698, -3.518, 17.142], [-7.009, -0.216, 17.248], [-2.156, -0.724, 17.286], [-3.029, 2.515, 17.387], [-3.437, 5.548, 17.326], [-1.106, 4.405, 18.102], [-1.581, 7.682, 17.962], [-0.352, 1.076, 18.065], [-5.292, 3.762, 17.196], [-3.34, -2.824, 18.492], [-4.457, 0.34, 17.69], [-5.986, -1.816, 19.059], [-6.512, 1.761, 18.946], [-7.205, 5.075, 18.955], [-1.605, -0.93, 19.821], [-2.272, 2.259, 19.815], [-2.902, 5.881, 19.85], [-8.087, -2.086, 20.605], [-8.616, 1.266, 20.458], [-7.352, -5.435, 20.539], [-4.062, -1.303, 20.722], [-4.66, 2.052, 20.707], [-5.293, 5.318, 20.715], [-6.977, 3.29, 21.382], [-5.673, -3.447, 21.53], [-6.322, 0.009, 21.432], [-3.278, 3.954, 21.973], [-4.044, 7.303, 22.099], [-2.784, 0.623, 22.092], [-1.989, 9.373, 22.338], [-0.68, 2.704, 22.386], [-1.316, 6.219, 22.37], [-4.587, -1.44, 23.378], [-5.12, 1.996, 23.407], [-5.71, 5.122, 23.358], [-7.534, 3.134, 23.97], [-6.279, -3.521, 24.09], [-6.89, -0.027, 24.053], [-2.062, -0.932, 24.103], [-2.559, 2.298, 24.23], [-3.249, 5.663, 24.087], [-0.89, 4.464, 24.648], [-1.428, 7.822, 24.852], [-0.16, 0.978, 24.787], [-4.374, 3.641, 25.722], [-3.367, -2.96, 25.571], [-4.057, 0.442, 25.731], [-6.076, -1.618, 25.976], [-6.591, 1.75, 26.133], [-7.182, 4.95, 25.931]]}}], "notes_on_the_results": {"notes": ["at hole barriers under 0.25 eV the Fermi level is inside r²SCAN's own valence band, whose holes may hold the barrier up", "the learned potential has this contact's own cell up to 4% from r²SCAN's, so its choice of cells, and the strain energy that the interface energy rests on, are less sure"]}, "run_times": ["structure search with the learned potential PET-MAD, 2 runs (196 to 215 atoms): 912 to 1,462 s each on 16 vCPUs (AMD EPYC).", "r²SCAN relaxation in our DFT code, 2 runs (196 to 215 atoms): 257 to 542 s each on 16 vCPUs (AMD EPYC).", "r²SCAN single point in our DFT code (215 atoms): 350 s on 60 vCPUs (AMD EPYC).", "r²SCAN single point in our DFT code (196 atoms): 305 s on 60 vCPUs (AMD EPYC)."]}